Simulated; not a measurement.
{"property": "capture of carriers at a defect's level", "host": "monoclinic HfO₂", "formula": "HfO2", "space_group": "P2_1/c", "defect": "Ni on a site of Hf", "symbol": "Ni_Hf", "level": "(0/-1)", "series": ["Capture at the levels of Ni_Hf in monoclinic HfO₂", "Capture at the (0/-1) level of Ni_Hf in monoclinic HfO₂, alone and with a neighbouring defect", "Capture at the (0/-1) level of defects on a site of Hf in monoclinic HfO₂", "Capture at the (0/-1) level of Ni on a cation's site, in several hosts"], "method": "Every value is calculated by DFT, and not measured, in our plane-wave PAW DFT code. Each is under its method's name: the screened hybrid HSE06; DD-r²SCAN, which is r²SCAN with a share of 1/ε∞ = 0.22 of unscreened exact exchange; the middle-range hybrid HISS; or plain r²SCAN, whose gap is too narrow. The cell has 144 sites, on r²SCAN's lattice, with one mean-value k-point and smooth cutoffs centred on 510 eV (HSE06 and HISS) and 540 eV (DD-r²SCAN and r²SCAN). Each charge's start came from a search of many sites, shapes and spins in r²SCAN and HSE06. HSE06 relaxed those starts. To find two states that a downhill path joins, one charge's structure is then given the other charge and relaxed. Each method relaxed both states at those spins, and followed each along the line through the minima, with closed shells kept unpolarised. Lower electronic states were searched for at both minima's structures, and not at the other points. The points take a looser SCF tolerance than the default, which moved a test's energy by under 0.2 meV. Where the carrier leaves its orbital on the defect, the difference of the two curves is extended as a straight line. Levels have Kumagai and Oba's correction (Phys. Rev. B 89, 195205), and count from that method's own band edges. The ions beyond the cell are added, as a second vibration that a point charge displaces, to the relaxation energies, Huang–Rhys factors, light, barriers and cross-sections. Cross-sections follow Alkauskas, Yan and Van de Walle (Phys. Rev. B 90, 075202), on each method's anharmonic curves. All take HSE06's electron–phonon coupling with the bands within 26 meV of the edge, uncorrected for the cell's charge, and a point charge's Sommerfeld factor at HSE06's harmonic mean mass. That analysis is by our own code. There is no spin–orbit coupling, dispersion term, vibrational entropy or narrowing of the gap by vibrations.", "lab_check": {"result": "This kind missed most of the marks that were set before it was compared with measurements. Only its levels passed. The figures are HSE06's, mostly for Si, Ge and GaN, and no gate oxide or silicon nitride was checked.", "levels": "Passed in HSE06 and DD-r²SCAN, and missed in the other two. 55 of 57 were found, and missed by 0.13 eV on average (10% of the gap), and by up to 0.67. DD-r²SCAN's missed by 0.13, HISS's by 0.18 and r²SCAN's by 0.28. Differences within a host missed by 0.14 eV, which is 90% of their mean size, though those over 0.2 eV had the right sign in 93% of pairs. The only three in oxides (Ga₂O₃ and ZnO) were all about 0.4 eV too shallow (34 to 71% of their depth). HSE06's gaps of GaN and AlN are 8% too narrow, and the other hybrids' 5 to 16% too wide. Oxides' gaps may be further off.", "relaxation_energies": "Missed. 20 were too large by 0.17 eV on average (53% of the measured mean), as an offset and not a factor, and the other hybrids' were larger still. In GaN about 0.07 eV of that comes from how the measured ones are defined. Changes within a host were good to 28%, and those over 0.1 eV had the right sign in 96% of pairs. Ten phonon energies were 37% too low, largely as they leave out the ions beyond the cell.", "light": "Missed. All 16 energies were too low, by 0.45 eV on average (17%; DD-r²SCAN's missed by 12% and HISS's by 11%) and by up to 1.3 in ZnO, though changes over 0.2 eV within a host all had the right sign. Ten widths in GaN were within 11% on average, but their order was unreliable.", "cross_sections": "Missed badly. 30 of 44 got a value. The 16 that release under three times their relaxation energy were off by a median factor of 10, and by up to 10⁵. The other 14 were off by a median factor of about 6,000, and by up to 10¹⁰ or more, nearly all too low, as were all 7 at attractive centres.", "barriers": "Missed. The cross-sections' own had a value for only 11, which missed by 0.02 eV on average, or as much as their size. Of the 16 classical barriers on the curves, 8 were under 0.1 eV, and the rest were 0.12 to 2.3 eV. So a high barrier or a small cross-section here doesn't show that the real capture is slow."}, "known_error": "A random sample, of 69 levels of 25 defects, was repeated in HSE06 in a cell about twice as large, at one k-point. In gaps over 2 eV the levels moved by 0.3% of the gap on average, the relaxation energies by 1.5% of their mean and the barriers by 5% of theirs. In narrower gaps those were 1.3%, 7% and 27%, the last mostly in a few cases. Cross-sections typically moved under twofold, but at worst by over 10⁵ (in Ge). By the later, fuller set of those repeats, about one in nine distances between the minima, and one in seven Huang–Rhys factors, moved by 10% or more. Searching 26 crossings in all coordinates changed their barriers by about 20% of their mean, and lowered 5 by over 0.1 eV. In a small cell, VASP's HSE06 repeated 172 sums of the two relaxation energies to 0.3% of their mean in the wider gaps, and to 0.5% in the narrower. In one more it ended in another electronic state, and was 55% higher. A barrier that rests on an extended curve is rough. Searching 47 defects again, with three times the random moves, found a state that was over 0.1 eV lower at 5 of their 154 stable charges (3%), all in oxides.", "definitions": "Q is the mass-weighted distance along the straight line from the higher charge's minimum (x = 0) to the lower's (x = 1). A charge's relaxation energy is its energy at the other's structure above its own minimum. Its phonon energy is from the cell's curvature along Q about that minimum, and its Huang–Rhys factor counts the phonons in its relaxation. A barrier on the curves is the least classical energy at which the two states meet, with the carrier at its band's edge. Tunnelling or a crossing off the line can make a real activation energy far lower, and a repulsive centre's field adds to it. Marcus's is (released − λ)²/4λ, for the mean relaxation energy λ, where the two are within twofold. A capture is inverted if it releases more than the final charge's relaxation energy. Light's energies are vertical ones, between the level and that band's edge. They're given where they lie in the gap and both charges keep the carrier on the defect, and don't show that it glows. A width is at half height, for a Gaussian. It takes one vibration along the line for all those in the cell, and so is narrower than they would give wherever soft and stiff ones both take part. A cross-section is for direct capture by many phonons alone, into one final structure, and is the coefficient over √(3kT/m), with the density-of-states mass. It leaves out capture through excited or hydrogen-like states, other vibrations, Auger capture and light, so a real one can be far larger. The carrier is taken to be in its band, though many oxides trap holes by themselves. A host's atom between the sites, with an empty site beside it, has sometimes just swung aside by about 1 Å, with its bonds whole. A small v is a vacancy.", "notes_with_values_in_HSE06_unless_they_name_another_method": ["In this host HSE06 traps a hole with no defect, about 0.11 eV from its band's edge. So a defect binds one only by as much as its level is deeper than that.", "Some of these results are doubtful; see the notes after them."], "band_gap_eV": {"HSE06": 5.72, "DD-r²SCAN": 6.58, "HISS": 6.58, "r²SCAN": 4.59}, "level_above_valence_band_eV": {"HSE06": 1.0, "DD-r²SCAN": 1.52, "HISS": 1.6, "r²SCAN": 0.31}, "distance_between_the_minima_u½Å": {"HSE06": 3.45, "DD-r²SCAN": 3.5, "HISS": 3.59, "r²SCAN": 2.92}, "longest_move_of_an_atom_Å": {"HSE06": 0.18, "DD-r²SCAN": 0.18, "HISS": 0.18, "r²SCAN": 0.15}, "part_of_each_relaxation_energy_from_ions_beyond_the_cell_eV": 0.28, "states": [{"charge": 0, "net_spin_μB": 2, "structure_in_HSE06": "One Ni lies 0.37 Å from a 7-fold site of Hf, with 6 O at 1.86 to 2.17 Å.", "relaxation_is_a_rough_one_from_an_extended_curve_in": "HSE06 and r²SCAN", "relaxation_energy_eV": {"HSE06": 1.19, "DD-r²SCAN": 1.31, "HISS": 1.46, "r²SCAN": 0.75}, "phonon_energy_meV": {"HSE06": 26, "DD-r²SCAN": 27, "HISS": 27, "r²SCAN": 24}, "Huang_Rhys_factor": {"HSE06": 38.0, "DD-r²SCAN": 42.0, "HISS": 46.0, "r²SCAN": 23.0}}, {"charge": -1, "net_spin_μB": 1, "structure_in_HSE06": "One Ni lies 0.33 Å from a 7-fold site of Hf, with 6 O at 1.85 to 2.21 Å.", "relaxation_energy_eV": {"HSE06": 1.32, "DD-r²SCAN": 1.39, "HISS": 1.45, "r²SCAN": 1.07}, "phonon_energy_meV": {"HSE06": 29, "DD-r²SCAN": 29, "HISS": 29, "r²SCAN": 30}, "Huang_Rhys_factor": {"HSE06": 39.0, "DD-r²SCAN": 41.0, "HISS": 43.0, "r²SCAN": 30.0}}], "electron_capture": {"reaction": "Ni_Hf(0) + e⁻ → Ni_Hf(-1)", "centre": "neutral", "energy_released_eV": {"HSE06": 4.72, "DD-r²SCAN": 5.06, "HISS": 4.97, "r²SCAN": 4.27}, "barrier_rests_on_an_extended_curve_in": "HSE06, DD-r²SCAN and HISS", "barrier_on_the_curves_eV": {"HSE06": "over 2.5", "DD-r²SCAN": "over 2.5", "HISS": "over 2.5", "r²SCAN": "over 2.5"}, "Marcus's_barrier_eV": {"HSE06": 2.38, "DD-r²SCAN": "over 2.5", "HISS": 2.12, "r²SCAN": "over 2.5"}, "emitted_light_eV": {"HSE06": 3.4, "DD-r²SCAN": 3.66, "HISS": 3.52, "r²SCAN": 3.2}, "its_width_at_0_K_eV": {"HSE06": 0.52, "DD-r²SCAN": 0.53, "HISS": 0.54, "r²SCAN": 0.5}, "absorbed_light_that_frees_the_carrier_eV": {"DD-r²SCAN": 6.37, "HISS": 6.43}, "doubts_on_the_cross_section": "In HSE06 the capture releases over three times its relaxation energy, where one vibration gives far too little, and other routes usually take over. The coupling along the line is very weak, as it is where symmetry forbids it, so other vibrations, or a band just past the edge, may carry the capture.", "direct_multiphonon_cross_section_at_300_K_cm²": {"HSE06": "under 1e-24", "DD-r²SCAN": "under 1e-24", "HISS": "under 1e-24", "r²SCAN": "under 1e-24"}, "in_HSE06": {"coupling_eV_per_u½Å": 0.0005, "coupling_taken_at": "Ni_Hf(0)", "Sommerfeld_factor_at_300_K": 1.0}}, "hole_capture": {"reaction": "Ni_Hf(-1) + h⁺ → Ni_Hf(0)", "centre": "attractive", "energy_released_eV": {"HSE06": 1.0, "DD-r²SCAN": 1.52, "HISS": 1.6, "r²SCAN": 0.31}, "barrier_rests_on_an_extended_curve_in": "HSE06, DD-r²SCAN, HISS and r²SCAN", "barrier_on_the_curves_eV": {"HSE06": 0.01, "DD-r²SCAN": 0.01, "HISS": 0.0, "r²SCAN": 0.07}, "Marcus's_barrier_eV": {"HSE06": 0.01, "DD-r²SCAN": 0.01, "HISS": 0.0, "r²SCAN": 0.1}, "emitted_light_eV": {"DD-r²SCAN": 0.21, "HISS": 0.14}, "absorbed_light_that_frees_the_carrier_eV": {"HSE06": 2.32, "DD-r²SCAN": 2.92, "HISS": 3.05, "r²SCAN": 1.38}, "doubts_on_the_cross_section": "A value over 1.4e-14 cm² passes what s-wave scattering allows at 300 K, so it only shows that the capture is very fast.", "direct_multiphonon_cross_section_at_300_K_cm²": {"HSE06": 3.2e-13, "DD-r²SCAN": 3.9e-13, "HISS": 4.1e-13, "r²SCAN": 2.9e-14}, "its_range_among_the_hybrids_in_decades": 0.1, "in_HSE06": {"coupling_eV_per_u½Å": 0.026, "coupling_taken_at": "Ni_Hf(0)", "Sommerfeld_factor_at_300_K": 15.0, "coefficient_at_300_K_cm³_per_s": 2.1e-06, "cross_section_cm²": {"150 K": 7.1e-13, "450 K": 1.9e-13}, "its_activation_energy_near_300_K_eV": -0.03}}, "agreement_between_methods": {"the_level_lies": {"in the gap's lower half": "HSE06, DD-r²SCAN, HISS and r²SCAN"}, "the_lower_barrier_on_the_curves_is": {"the hole's": "HSE06, DD-r²SCAN, HISS and r²SCAN"}, "the_electron's_capture_is": {"inverted": "HSE06, DD-r²SCAN, HISS and r²SCAN"}, "the_hole's_capture_is": {"not inverted": "HSE06 and r²SCAN", "inverted": "DD-r²SCAN and HISS"}, "range_of_λ_among_the_hybrids_as_percent_of_its_mean": 15}, "atoms_in_HSE06": {"orbital_that_takes_the_carrier": "By Löwdin's projections at x = 0.5 and one k-point, which can make like atoms differ, it has 73% on O6 (mostly p) and 5% on O7 (mostly p), and 3% on the half of the atoms that is furthest from the defect.", "bonds_and_near_distances_that_change_most_Å_from_0_to_-1": ["Hf2–O6 2.214 → 2.009", "Hf1–O6 2.252 → 2.083", "Hf2–O11 2.099 → 2.231", "Hf2–O9 2.193 → 2.322", "O5–Ni1 2.105 → 2.206", "Hf1–O10 2.096 → 2.194"], "columns": "atom | place at x = 0, in Å from the defect's middle | move to x = 1, in Å | moments at x = 0 and 1, in μB | Bader charges likewise", "nearest_atoms": ["Ni1 | 0.00 0.00 0.00 | 0.06 0.09 -0.02 | 1.01 0.99 | 1.53 1.54", "O1 | 0.69 0.81 1.52 | 0.01 0.00 0.04 | -0.05 -0.05 | -1.19 -1.19", "O2 | 1.63 -0.90 0.00 | 0.01 0.02 0.00 | -0.02 -0.04 | -1.22 -1.22", "O3 | -1.52 1.19 0.58 | 0.02 0.02 0.01 | -0.02 -0.03 | -1.31 -1.31", "O4 | -1.16 -1.43 0.96 | 0.01 0.01 -0.02 | 0.07 0.06 | -1.35 -1.36", "O5 | -0.71 -1.15 -1.61 | 0.01 -0.02 -0.05 | -0.01 -0.01 | -1.32 -1.34", "O6 | 1.09 1.57 -1.02 | -0.03 0.10 0.00 | 0.89 0.07 | -0.77 -1.31", "Hf1 | 0.33 2.36 -2.99 | 0.04 -0.07 0.10 | 0.01 0.00 | 2.76 2.76", "O7 | 1.55 0.86 -3.61 | 0.02 -0.01 -0.06 | 0.04 0.00 | -1.34 -1.36", "Hf2 | 2.91 2.81 -0.74 | -0.16 -0.08 -0.01 | 0.01 0.01 | 2.76 2.75", "O8 | 1.62 4.20 -0.01 | 0.04 0.10 -0.02 | 0.03 0.00 | -1.35 -1.36", "O9 | 3.98 3.83 0.88 | -0.01 -0.01 0.02 | 0.00 0.00 | -1.41 -1.41", "O10 | -0.29 3.83 -4.35 | 0.01 -0.02 0.02 | 0.00 0.00 | -1.41 -1.41", "O11 | 4.41 3.90 -1.72 | -0.02 -0.01 -0.01 | 0.00 0.00 | -1.40 -1.42"]}, "curves_in_HSE06": {"columns": "x | Q in u½Å | the cell's energy in eV above its own minimum, of Ni_Hf(0) | of Ni_Hf(-1). Brackets mark a point that the curve leaves out, as one charge's electrons are changing their state there or before it, and a dash one that wasn't obtained.", "points": ["-1.62 | -5.60 | 2.604 | –", "-1.20 | -4.12 | 1.402 | –", "-0.78 | -2.70 | 0.601 | (2.849)", "-0.38 | -1.31 | 0.142 | 1.899", "0.00 | 0.00 | 0.000 | 1.036", "0.25 | 0.86 | 0.060 | 0.600", "0.50 | 1.72 | 0.239 | 0.275", "0.75 | 2.58 | 0.521 | 0.071", "1.00 | 3.45 | (0.807) | 0.000", "1.35 | 4.67 | (1.000) | 0.155", "1.69 | 5.82 | – | 0.620", "2.01 | 6.94 | – | 1.423", "2.34 | 8.06 | – | 2.627"]}, "host_crystal": {"primitive_cell_Å": ["5.1136 0.0000 -0.0068", "0.0000 5.1816 0.0000", "-0.8647 0.0000 5.2237"], "supercell_matrix": [[-1, 2, -1], [1, 2, 1], [2, -1, -1]], "nearest_image_Å": 12.4, "means_over_directions_in_r²SCAN": {"optical_permittivity": 4.55, "static_permittivity": 17.6, "mean_longitudinal_optical_phonon_meV": 83}, "masses_of_one_band_and_valley_in_HSE06": {"electron": {"density_of_states": 1.6, "harmonic_mean": 1.3}, "hole": {"density_of_states": 3.1, "harmonic_mean": 2.7}}}, "notes_on_the_results": {"notes_with_values_in_HSE06_unless_they_name_another_method": ["In the search for starts Ni_Hf(0) had another spin within 0.1 eV, so its spin is undecided.", "In r²SCAN the search's lowest Ni_Hf(0) had a net spin of 0 μB, but that method's values here are at HSE06's spin.", "In the search for starts Ni_Hf(-1) had another spin within 0.1 eV, so its spin is undecided.", "At the other charge's structure Ni_Hf(-1) has a lower electronic state than the one whose values are given: by 0.18 eV in DD-r²SCAN (net spin 3 μB) and 0.06 eV in HISS (net spin 3 μB).", "In DD-r²SCAN Ni_Hf(-1) changes its electronic state on the way to the conduction band, probably as its remaining hole hops to the carrier's atom. Its curve is extended from before that change.", "In DD-r²SCAN the carrier changes its orbital on the defect between the minima. The curves keep to one orbital, so barriers beyond that change are less sure."]}, "run_times": ["HSE06 relaxation and search for lower electronic states in our DFT code, 3 runs (144 atoms): 43 to 59 s each on one H200.", "HSE06 in our DFT code: both charges' relaxations, the points of both curves, and the searches for lower electronic states (144 atoms): 356 s on one H200.", "HSE06 relaxation of the perfect supercell, and band edges in the primitive cell, in our DFT code (144 atoms): 19 s on one H200.", "HSE06 electron–phonon couplings with the band edges in our DFT code (144 atoms): 230 s on one H200.", "DD-r²SCAN in our DFT code: both charges' relaxations, the points of both curves, and the searches for lower electronic states (144 atoms): 522 s on one H200.", "DD-r²SCAN relaxation of the perfect supercell, and band edges in the primitive cell, in our DFT code (144 atoms): 17 s on one H200.", "HISS in our DFT code: both charges' relaxations, the points of both curves, and the searches for lower electronic states (144 atoms): 403 s on one H200.", "HISS relaxation of the perfect supercell, and band edges in the primitive cell, in our DFT code (144 atoms): 49 s on one H200.", "r²SCAN in our DFT code: both charges' relaxations, the points of both curves, and the searches for lower electronic states (144 atoms): 1,545 s on 32 vCPUs (AMD EPYC).", "r²SCAN relaxation of the perfect supercell, and band edges in the primitive cell, in our DFT code (144 atoms): 20 s on 32 vCPUs (AMD EPYC)."]}